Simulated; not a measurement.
{"formula": "CsICl2", "space_group": "R-3m", "property": "refractive index and optical absorption", "method": {"name": "r²SCAN+rVV10 by independent particles, moved to HSE06's gap, without excitons, local fields, phonons or spin–orbit coupling", "program": "dft", "known_error": "In our tests on 54 crystals with direct gaps over 1.2 eV, it missed the refractive index measured below the gap by 3% on average, while Abbe numbers were about a quarter too high, and absorption near the edge was often only half the measured."}, "notes": ["Local fields, which are strong in a molecule or a molecular ion, would lower the index most along its bonds, and can halve the birefringence. If p, d or f levels of I form a band edge, spin–orbit coupling mixes them, which can brighten a weak or forbidden transition, though not one that parity forbids.", "The onsets share the error of HSE06's gap. In our tests on 150 semiconductors to which it gave 1 to 4 eV, HSE06 missed the measured gap by 0.3 eV on average, and was up to about 1 eV too narrow in ionic ones.", "Coordinates of k are in the reciprocal axes of the conventional cell.", "The remaining notes are on the crystal's structure and ground state.", "The gap of a halide in r²SCAN+rVV10 is typically 25 to 35% too narrow, by our tests."], "caution": "Some of these results are doubtful; see the notes after them.", "values": {"refractive_index_at_long_wavelengths": 1.91, "electronic_permittivity": 3.74, "refractive_index_at_589_nm": 1.97, "refractive_index_at_589_nm_by_polarisation": {"across c": 1.72, "along c": 2.46}, "birefringence_at_long_wavelengths": 0.634, "birefringence_at_589_nm": 0.741, "abbe_number": 20, "onset_of_direct_absorption_at_1_per_μm_eV": 3.6, "onset_above_band_gap_eV": 0.33, "onset_of_direct_absorption_at_10_per_μm_eV": 5.16, "direct_absorption_at_589_nm_per_μm": 0, "efficiency_of_an_ideal_solar_cell_0.5_μm_thick_by_direct_absorption_percent": 0.8}, "measured": ["Measured: refractive index 1.611 (at 589 nm, in the basal plane, grain immersion in white light).", "Measured: refractive index 2.15 (at 589 nm, along c).", "Measured: refractive index 1.611 (at 589 nm, in the basal plane).", "Measured: refractive index 1.637 (at 589 nm, in the basal plane)."], "structure": {"cell": {"a": 6.219, "c": 12.279}, "sites": [["Cs", "3a", 0, 0, 0], ["I", "3b", 0, 0, 0.5], ["Cl", "6c", 0, 0, 0.2919]], "relaxed_in": "r²SCAN+rVV10", "starting_structure": "a measured one from the Crystallography Open Database"}, "ground_state": {"method": "r²SCAN+rVV10", "program": "dft", "energy_above_hull_meV_per_atom": 0, "magnetic_order": "none"}, "notes_on_the_results": {"notes": ["Every transition is moved up by 0.85 eV, which makes the least direct gap 3.59 eV, as in HSE06. The band gap in HSE06 is 3.27 eV, and without phonons nothing is absorbed between the two.", "The transition across r²SCAN+rVV10's least direct gap, at a point near k = (0, 0.6, 0.69), is weak: its Kane energy 2|p|²/m is 0.02 eV, as a mean over polarisations (0.03 across c and 0.00 along c). The first transition at that point whose mean Kane energy is 1 eV or more lies 1.72 eV higher.", "Up to 11 eV, the mean ε₂, smoothed, has peaks of 0.73 at 3.8 eV, 18 at 5.4 eV, 2.8 at 7.8 eV and 4.6 at 10.1 eV.", "The mean indices, the absorption, its onsets and the efficiency are from n and k averaged over the three principal polarisations, whose permittivities are the eigenvalues of the complex tensor. The electronic permittivity is the mean of those eigenvalues in the static limit, and so needn't be the mean index squared.", "At photon energies where a polarisation has a negative ε₁ and an ε₂ under 0.05, it reflects light and hardly absorbs it, so its k counts as zero in the absorption, the onsets and the efficiency.", "Spin–orbit coupling, which is left out, narrows the least direct gap by 0.19 eV, and may move the onsets by as much."]}, "run_times": {"this_property": ["HSE06 single point with band energies (4 atoms, 80 k-points, bands at 4 k-points): 12 s on 16 vCPUs (AMD EPYC).", "r²SCAN+rVV10 single point with independent-particle optics, 2 runs (4 atoms, 5×5×5 k-mesh): 9 s (1 k-point for the optics, 11 empty bands) and 46 s (25 empty bands) on 4 vCPUs (AMD EPYC).", "Together these used 6.9 vCPU-minutes."]}}